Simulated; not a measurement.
{"formula": "Ca5Pd2Au", "space_group": "I4/mcm", "property": "surface energy and work function", "of": {"face": "(0 0 1)", "termination": "half a plane of Au, with 2 Ca at 1.59 Å beneath it as cut"}, "method": {"name": "r²SCAN on a slab", "program": "dft", "known_error": "In our r²SCAN tests, work functions were 0.2 eV too low on average and up to 0.7 (37 faces of 16 crystals), and five elements' mean surface energies within 21% of measurement; compounds' are untested."}, "notes": ["The surface stress is rough: in our test on one face of a metal, it went from 0.8 to 1.9 N/m with the mesh and the thickness.", "The cut leaves half of one plane on each side, and a face that ends in a whole plane can have very different values.", "The cut breaks 17.0 Ca–Au (3.26 to 3.62 Å) and 6.8 Ca–Ca (3.61 Å) bonds per nm², for the two new faces together.", "The slab is bare and stoichiometric. A learned potential (PET-OMat) chose its cut and starting positions, from which r²SCAN relaxed it. A reconstruction may have been missed, and no other thickness was tried.", "The values leave out spin–orbit coupling."], "values": {"surface_energy_J_per_m2": 0.58, "work_function_eV": 3.08, "tensile_surface_stress_averaged_over_directions_N_per_m": -0.6, "outer_atoms_move_out_from_slab_middle_A": {"Au": -0.67}}, "structure": {"cell": {"a": 7.674, "c": 14.467}, "sites": [["Ca", "4c", 0, 0, 0], ["Ca", "16l", 0.1705, 0.6705, 0.1404], ["Pd", "8h", 0.3742, 0.8742, 0], ["Au", "4a", 0, 0, 0.25]], "relaxed_in": "r²SCAN", "starting_structure": "a calculated one from the Alexandria database", "slab": {"atoms": 32, "thickness_A": 14.5, "surface_cell": {"a": 7.67, "b": 7.67, "gamma": 90.0}}}, "ground_state": {"method": "r²SCAN", "program": "dft", "energy_above_hull_meV_per_atom": 0, "magnetic_order": "none"}, "notes_on_the_results": {"notes": ["Another cut of this face gives 0.59 J/m², as the mean of its two sides."]}, "run_times": {"this_property": ["The learned potential PET-OMat, first guess at the structure, which DFT may not use (16 atoms): 7 s on 4 vCPUs (AMD EPYC).", "The learned potential PET-OMat, screening and relaxations of candidate slabs, 3 runs (at most 112 atoms): from 58 s (1 face) to 4.4 min (13 faces) on 16 vCPUs, summing to 6.6 min.", "r²SCAN relaxation in a fixed cell, 7 runs (cell with vacuum): from 21 s (32 atoms, 25 k-points, 5 steps) to 3.1 min (64 atoms, 12 k-points, 10 steps) on 16 vCPUs, summing to 9.4 min.", "r²SCAN single point, 12 runs: from 32 s (32 atoms, 64 k-points, cell with vacuum) to 2.2 min (32 atoms, 48 k-points, cell with vacuum) on 16 vCPUs, summing to 15 min.", "Together these used 8.2 vCPU-hours.", "These runs were for 7 cuts of its faces together."]}}